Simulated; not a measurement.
{"formula": "LaFePdSi2", "space_group": "I-4m2", "property": "relaxed structure and formation energy", "method": {"name": "r²SCAN", "program": "dft", "known_error": "On magnetic metals in our tests, it missed measured formation enthalpies by 0.08 eV per atom and volumes by 2% on average. Its competing phases and elements may have used any of our builds. Put on one zero, their energies agreed within 0.13 meV per atom in nine of ten, but about one magnetic run in fifty ended in another state."}, "notes": ["A learned potential took the relaxation's first steps, and DFT finished it. No distortion of lower symmetry was looked for, except any that an order of spins or orbitals brings, so the crystal may be unstable against one.", "The hull is built from a list of measured and predicted phases of these elements, in the same method. Most of those were relaxed by a learned potential and then loosely by DFT, which in a few left the potential's cell as it was.", "In our tests the cohesive energies of 22 transition metals missed by 0.4 eV per atom on average, and a compound carries its elements' errors in proportion.", "The states at the Fermi level are averaged over about 0.1 eV.", "Our list of phases has no other structure of this formula, so none was compared.", "r²SCAN puts the magnetic metals Cr, Fe and Co too low in energy beside many of their compounds, so one that has been made can seem unstable, most of all where that element is among its competing phases. In our tests, the formation energies of CoSb, Co₂P, Zr₂Co, HfCo₂, FeGe, FeSi and Cr₃Si lay about 0.1 to 0.2 eV per atom above measured ones, but those of Pt's alloys with Cr or Fe (CrPt₃, FePt, FePt₃ and Fe₃Pt) lay about as far below.", "r²SCAN can give a metal moments that are too large, or that the real one lacks, and can choose the wrong order."], "caution": "Some of these results are doubtful; see the notes after them.", "values": {"formation_energy_eV_per_atom": -0.722, "energy_above_hull_meV_per_atom": 49, "cohesive_energy_eV_per_atom": 5.13, "band_gap_eV": 0.0, "states_at_fermi_level_per_eV_per_atom": 0.42, "unenhanced_sommerfeld_coefficient_mJ_per_K2_per_mol_of_atoms": 1.0, "density_g_per_cm3": 6.66, "volume_Å3_per_atom": 17.82, "magnetic_order": "antiferromagnetic", "kind_of_order_is_decided_in_this_method": true, "net_moment_μB_per_formula_unit": 0.0, "dimensions_of_bonding": 3, "is_polar": false, "nearest_neighbours_Å": {"Fe–Si": 2.45, "Pd–Si": 2.45, "La–Si": 3.23}, "neighbours": {"La": "8 Si at 3.23 Å, 4 Fe at 3.28 Å and 4 Pd at 3.28 Å [2 more Si at 3.77 Å]", "Fe": "4 Si at 2.45 Å, 4 Pd at 2.98 Å and 4 La at 3.28 Å", "Pd": "4 Si at 2.45 Å, 4 Fe at 2.98 Å and 4 La at 3.28 Å", "Si": "2 Fe at 2.45 Å, 2 Pd at 2.45 Å, 1 Si at 2.50 Å and 4 La at 3.23 Å [1 more La at 3.77 Å]"}, "lowest_mixture_of_other_formulas": [{"formula": "La2PdSi3", "space_group": "P6/mmm", "share_of_atoms": 0.4, "formation_energy_eV_per_atom": -0.984, "structure_is_by_analogy": true}, {"formula": "LaPd2Si2", "space_group": "I4/mmm", "share_of_atoms": 0.333, "formation_energy_eV_per_atom": -0.958, "structure_is_from": "the Materials Project"}, {"formula": "Fe3Si", "space_group": "Pm-3n", "share_of_atoms": 0.267, "formation_energy_eV_per_atom": -0.217, "structure_is_from": "our own calculations"}], "energy_above_that_mixture_meV_per_atom": 49}, "structure": {"cell": {"a": 4.214, "c": 10.034}, "sites": [["La", "2a", 0, 0, 0], ["Fe", "2c", 0, 0.5, 0.25], ["Pd", "2d", 0, 0.5, 0.75], ["Si", "4e", 0, 0, 0.3753]], "relaxed_in": "r²SCAN", "before_relaxation": {"source": "a calculated one from the Open Quantum Materials Database", "space_group": "I-4m2", "cell": {"a": 4.102, "c": 10.216}, "sites": [["La", "2a", 0, 0, 0], ["Fe", "2c", 0, 0.5, 0.25], ["Pd", "2d", 0, 0.5, 0.75], ["Si", "4e", 0, 0, 0.3728]]}}, "notes_on_the_results": {"notes": ["The formation energy is relative to double hcp La, ferromagnetic bcc Fe, fcc Pd (ferromagnetic in r²SCAN, unlike the real metal; the moments lower that metal by about 10 meV per Pd atom) and diamond Si.", "The Fe₃Si in the mixture lies 15 meV per atom below a measured form, which is in space group Fm-3m (COD 9015475).", "In its magnetic order, a distortion strains the crystal by up to 0.4%, which is averaged out in the structure that is given."]}, "run_times": {"relaxation_and_ground_state": ["The learned potential PET-OMat, first guess at the structure, which DFT may not use (5 atoms): 10 s on 4 vCPUs (AMD EPYC).", "r²SCAN single point, 3 runs (spin-polarised): from 15 s (5 atoms, 128 k-points) to 86 s (10 atoms, 216 k-points, light settings) on 4 vCPUs (AMD EPYC), summing to 2.3 min.", "r²SCAN relaxation (5 atoms, 512 k-points, spin-polarised, 5 steps): 30 s on 4 vCPUs (AMD EPYC).", "r²SCAN relaxation (10 atoms, 240 k-points, spin-polarised, 5 steps): 15 s on 16 vCPUs (AMD EPYC).", "r²SCAN single point, 7 runs: from 7 s (5 atoms, 400 k-points, light settings) to 33 s (10 atoms, 216 k-points, spin-polarised, light settings) on 4 vCPUs (AMD EPYC), summing to 1.8 min.", "r²SCAN single point, 2 runs (10 atoms, spin-polarised): 19 s (256 k-points, light settings) and 21 s (576 k-points) on 16 vCPUs (AMD EPYC).", "r²SCAN single point with band energies (10 atoms, 576 k-points, bands at 250 k-points, spin-polarised): 52 s on 16 vCPUs (AMD EPYC).", "Together these used 48 vCPU-minutes."]}}